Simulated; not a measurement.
{"formula": "CaCr2O6", "space_group": "C2/m", "property": "magnetic ground state among collinear orders", "method": {"name": "r²SCAN+U (U = 1 eV on Cr)", "program": "dft", "known_error": "On oxides and halides with a U in our tests, it told rightly whether a magnet has a net moment or is an antiferromagnet in 158 of 184, missed measured ordered moments by 0.3 μB on average, and gave an order to 10 of 11 that really have none. Its competing phases and elements may have used any of our builds. Put on one zero, their energies agreed within 0.13 meV per atom in nine of ten, but about one magnetic run in fifty ended in another state."}, "notes": ["The moments are spins alone, and a site's is that within a sphere whose radius is about 0.4 of its atom's shortest bond.", "A label such as O1 counts that element's sites, in the structure's order."], "caution": "Some of these results are doubtful; see the notes after them.", "structure": {"cell": {"a": 10.51, "b": 3.732, "c": 6.704, "beta": 104.59}, "sites": [["Ca", "2a", 0, 0, 0], ["Cr", "4i", 0.2388, 0, 0.6659], ["O", "4i", 0.0993, 0, 0.7189], ["O", "4i", 0.2403, 0, 0.3879], ["O", "4i", 0.3715, 0, 0.8686]], "relaxed_in": "r²SCAN+U (U = 1 eV on Cr)", "starting_structure": "a calculated one from the Alexandria database"}, "values": {"magnetic_order": "antiferromagnetic", "kind_of_order_is_decided_in_this_method": false, "net_moment_μB_per_formula_unit": 0.0, "site_moments_μB": {"Cr": [0.81, -0.81], "O1": [0.11, -0.11]}, "list_of_orders": [{"order": "the ground state's order (spins opposed in none of the Cr–Cr pairs at 2.96 Å, none at 3.73 Å, all at 4.80 Å and none at 4.95 Å)", "energy_meV_per_magnetic_atom": -0.7}, {"order": "spins opposed in none of the Cr–Cr pairs at 2.96 Å, none at 3.73 Å, none at 4.80 Å and all at 4.95 Å", "energy_meV_per_magnetic_atom": -0.7}, {"order": "parallel spins", "energy_meV_per_magnetic_atom": 0}, {"order": "spins opposed in none of the Cr–Cr pairs at 2.96 Å, none at 3.73 Å, all at 4.80 Å and all at 4.95 Å", "energy_meV_per_magnetic_atom": 0.4}, {"order": "spins opposed in half of the Cr–Cr pairs at 2.96 Å, all at 3.73 Å, half at 4.80 Å and all at 4.95 Å", "energy_meV_per_magnetic_atom": 17.5}]}, "ground_state": {"method": "r²SCAN+U", "program": "dft", "energy_above_hull_meV_per_atom": 123}, "notes_on_the_results": {"notes": ["By their coarse meshes of k-points, the list's energies can be several meV off.", "The magnetic order is undecided, since the lowest states are too close to rank with confidence. One of them has a net moment of 2.0 μB per formula unit, and the values are for another. Spins are parallel out to 3.73 Å, and opposed in all of the Cr–Cr pairs at 4.80 Å and in none at 4.95 Å. The spins form (001) layers 2.1 to 4.3 Å apart, two up and two down. The pairs that O bridges at over 140° are Cr–O–Cr at 3.73 Å (152°), all parallel.", "This is the lowest state found from 14 collinear starts. The list's distances and energies, per Cr, are from rougher runs with fewer k-points, on the structure relaxed from parallel spins. With the full k-points, and relaxed only where that promised a gain, this state lies 0.7 meV per Cr below parallel spins. Relaxing this order promised next to no gain, so its structure is the one to which the parallel start relaxed. The gap depends on the order: in r²SCAN+U and on the same k-points, another state, with a net moment of 2.0 μB per formula unit, has a gap that is 0.19 eV narrower. The list leaves out further states, from +8.4 up.", "The electrons with a U may settle in several states, and this is the lowest that a search found in this cell.", "In our tests on oxides of tetravalent or pentavalent Cr, so narrow a gap in r²SCAN with a U was typically a quarter of HSE06's. So it may be several times too narrow, though the only one that we could set against measurement was too wide."]}}